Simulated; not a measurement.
{"formula": "CuGaTeS", "space_group": "Cc", "property": "point defect", "of": {"defect": "F on Te's site"}, "method": {"name": "HSE06 supercell at one k-point, with the atoms held where r²SCAN left them after a search in PBEsol, and corrected for its size", "program": "VASP 6.6.1, with our DFT code for the band gap and the permittivities, and pydefect 0.10.1 for the correction"}, "notes": ["Charges from +1 to −1 were calculated, in a supercell of 48 atoms whose images lie 10.6 Å apart. There, at one mean-value k-point, away from Γ, VASP relaxed eleven defect structures with PBEsol, and then, with r²SCAN, the best at each charge that the defect held. A relaxation stops, often at its first step in the second functional, once it is predicted to gain under 4 meV more in the first or 8 meV in the second, and that gain is counted. One that runs out of steps may have up to 50 meV left. The size correction (after Kumagai and Oba) uses a static permittivity of 11.8 to 12.9 by axis.", "Only the nearest neighbours are listed, so longer bonds may be left out.", "The remaining notes are on the crystal's structure and ground state.", "r²SCAN puts Cu's and Ag's filled d levels too high, so such a compound's gap is typically 0.6 to 1.1 eV too narrow, and can close."], "structure": {"cell": {"a": 8.021, "b": 8.025, "c": 6.854, "beta": 124.91}, "sites": [["Cu", "4a", 0, 0.1517, 0], ["Ga", "4a", 0.0433, 0.3916, 0.4996], ["Te", "4a", 0.1456, 0.1189, 0.7502], ["S", "4a", 0.1524, 0.3752, 0.2495]], "relaxed_in": "r²SCAN", "starting_structure": "a calculated one from the Open Quantum Materials Database"}, "values": {"host_band_gap_eV": 1.62, "stable_charges": [1, -1], "transition_levels": [{"charges": "+1/-1", "above_valence_band_eV": 1.0, "below_conduction_band_eV": 0.63}]}, "ground_state": {"method": "r²SCAN", "program": "our DFT code", "energy_above_hull_meV_per_atom": 40, "magnetic_order": "none"}, "notes_on_the_results": {"notes": ["VASP then ran HSE06 on four of the defect's structures and on the perfect cell, with the atoms held. Those are the states that were stable in r²SCAN or might become so, and the hybrid hasn't tested any other charge. The valence-band top is the perfect cell's highest level, moved by r²SCAN's step from its k-point to the true top, and the gap of 1.6 eV is HSE06's by our DFT code. These values leave out spin–orbit coupling, which narrows the ground state's gap by 0.03 eV.", "As the Fermi level rises through the gap, the defect's charge goes from +1 to −1. (+1/−1) lies 1.00 eV above the valence-band top and 0.63 eV below the conduction-band bottom. It takes more than one electron at once (negative U), and there the charge 0 lies 0.14 eV higher.", "Counting from the valence-band top, the study from r²SCAN's energies, in the same gap, has (+1/−1) at 0.96 eV.", "At a charge of +1, it has 2 Ga at 1.99 to 2.04 Å, where Te had 2 Cu at 2.59 Å and 2 Ga at 2.61 Å (of which 2 Cu are now 3.71 to 3.85 Å away), and lies 1.1 Å off the site. At a charge of −1, it has 1 Ga at 1.83 Å and 1 Cu at 2.60 Å, where Te had 2 Cu at 2.59 Å and 2 Ga at 2.61 Å (of which 1 Cu is now 3.58 Å away and 1 Ga is now 2.85 Å away), and lies 1.2 Å off the site, and one Ga atom has moved 0.7 Å towards the defect's site."], "on_the_method": {"known_error": "Twenty donors' levels were 0.13 eV from measured ones on average, but the eight deeper than 0.1 eV were 0.3 off and the worst 1.2."}}, "run_times": {"this_property": ["Our DFT code, r²SCAN single point (8 atoms, 60 k-points): 13 s on 4 vCPUs (AMD EPYC).", "Our DFT code, HSE06 single point with band energies (8 atoms, 80 k-points, bands at 4 k-points): 2.7 min on 16 vCPUs (AMD EPYC).", "Our DFT code, r²SCAN single point with band energies (8 atoms, 5×5×5 k-mesh, bands at 4 k-points): 18 s on 4 vCPUs (AMD EPYC).", "Our DFT code, r²SCAN DFPT Γ-point phonons, permittivity and Born charges with their ground state (8 atoms, 128 k-points, further k-points of its own for the field's response): 3.0 min on 16 vCPUs (AMD EPYC).", "pydefect, finite-size charge corrections, 19 runs: 2 to 4 s each on 4 vCPUs (AMD EPYC), summing to 49 s.", "Its runs, timed or not, include those on the perfect crystal, and the semilocal search for the defect's structures."]}}